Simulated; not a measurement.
{"formula": "Cu3Zn2Al", "space_group": "Cmmm", "property": "Bader charges", "method": {"name": "r²SCAN, with Bader's analysis of the density", "program": "our DFT code", "known_error": "In our tests on over 100 crystals, our DFT code's and VASP's mean charges of an element differed by 0.01 e in the median, and by about 0.3 e at most, in perchlorates, where our DFT code's match a calculation with all the electrons."}, "notes": ["Sites are numbered by element in the order of the structure's list, and are given only where an element's atoms differ by 0.05 e or more.", "A Bader charge is not an oxidation state: in a salt it's usually smaller, and in an alloy it also counts how the atoms share the space.", "Our own script averages the atoms' charges, and gives any maximum of the density on a bond between two like atoms of a non-metal or metalloid to those atoms.", "Electrons between the atoms, as in an electride, count as an atom's unless the density has a maximum there."], "structure": {"cell": {"a": 4.077, "b": 12.223, "c": 3.027}, "sites": [["Cu", "2a", 0, 0, 0], ["Cu", "4i", 0, 0.3338, 0], ["Zn", "4j", 0, 0.1671, 0.5], ["Al", "2c", 0.5, 0, 0.5]], "relaxed_in": "r²SCAN", "starting_structure": "a calculated one from the Alexandria database"}, "values": {"mean_charges_e": {"Cu": -0.6, "Zn": 0.15, "Al": 1.51}, "charges_of_unlike_sites_e": {"Cu1": -0.81, "Cu2": -0.5}, "mean_basin_volumes_Å3": {"Cu": 14.3, "Zn": 12.3, "Al": 7.8}}, "ground_state": {"method": "r²SCAN", "program": "our DFT code", "energy_above_hull_meV_per_atom": 13, "magnetic_order": "none"}, "run_times": {"this_property": ["Our DFT code, r²SCAN single point with Bader charges (6 atoms, 1,188 k-points): 30 s on 4 vCPUs (AMD EPYC)."]}}